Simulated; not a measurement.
{"formula": "Y4CSe3", "space_group": "Cmmm", "property": "orbital make-up of the electronic states", "method": {"name": "r²SCAN, with Löwdin's projections of the states", "program": "our DFT code", "known_error": "In our tests on 61 crystals, our DFT code and VASP agreed within 0.05 eV on a centre and 1 point on a share nine times in ten, but another choice of orbitals often changes a share by 10 to 60% of itself, and typically moves a centre by 0.1 eV, or by 0.3 for an early metal's d and 0.7 for a metal's p."}, "notes": ["Our DFT code projects the states on free atoms' orbitals, made orthogonal by Löwdin's method, and our own script averages over energy, so counts and shares are approximate.", "A shell's centre is the mean energy of the middle 80% of its filled states, over all its element's atoms, and its marks are the means around their 10% and 90% points. Its count includes its share of the bonds, so a formally empty shell has one too.", "Energies are from the Fermi level, and states are counted down to −17 eV. A shell may have gaps between its marks, so its centre is a mean and needn't be a level. Weight in a distant band can pull a mark far out, and the centre too.", "Densities of states are of both spins, and are converged to about 5%, except beside narrow peaks and in dips. Those at the Fermi level are averaged over about 0.1 eV, so beside a steep edge they take in its tail.", "The rest of the states lies in shells that aren't named, such as most elements' outer s, or in no orbital, as between the atoms. Most metals' empty p shells aren't projected on, so their neighbours' counts and shares take in part of that weight.", "The d shell of Y is wide enough to take in part of the neighbours' states, so its weight in the filled states and at the Fermi level can be too high.", "These states are calculated without spin–orbit coupling, which would split Se 4p."], "structure": {"cell": {"a": 8.076, "b": 11.277, "c": 3.904}, "sites": [["Y", "4g", 0.2891, 0, 0], ["Y", "4j", 0, 0.2771, 0.5], ["C", "2c", 0.5, 0, 0.5], ["Se", "2d", 0, 0, 0.5], ["Se", "4e", 0.25, 0.25, 0]], "relaxed_in": "r²SCAN", "starting_structure": "a calculated one from the Alexandria database"}, "values": {"filled_shells": {"Y 4d": {"electrons_per_atom": 2.0, "centre_eV": null, "lower_mark_eV": null, "upper_mark_eV": -0.4}, "C 2p": {"electrons_per_atom": 3.4, "centre_eV": -2.33, "lower_mark_eV": -3.0, "upper_mark_eV": -2.0}, "Se 4p": {"electrons_per_atom": 4.6, "centre_eV": -4.65, "lower_mark_eV": -5.9, "upper_mark_eV": -3.2}}, "states_at_the_fermi_level_per_eV_per_atom": 0.29, "mean_states_per_eV_per_atom_in_ranges_from_the_fermi_level": {"−1.5 to 0 eV": 0.17, "−0.3 to 0 eV": 0.32, "0 to 0.3 eV": 0.26, "0 to 1.5 eV": 0.38}, "shares_at_the_fermi_level_percent": {"Y 4d": 84, "Se 4p": 8, "C 2p": 3, "the rest": 5}, "states_at_the_fermi_level_per_eV_per_atom_of_its_element": {"Y 4d": 0.49, "C 2p": 0.068, "Se 4p": 0.063}}, "ground_state": {"method": "r²SCAN", "program": "our DFT code", "energy_above_hull_meV_per_atom": 12, "magnetic_order": "none"}, "notes_on_the_results": {"notes": ["Part of Y 4d lies far down, among the s bands, which pull its lower mark down to −10.3 eV, and can pull its centre too, which comes out at −3.63 eV, so neither is given as a value.", "Within 1.5 eV of the Fermi level the density of states, per eV and atom and averaged over about 0.1 eV, is highest (0.64) at the upper end of that range. Within 1.5 eV of the Fermi level it is lowest (0.008) at −1.45 eV."]}, "run_times": {"this_property": ["Our DFT code, r²SCAN single point with density of states (8 atoms, 324 k-points, 1,700-point k-mesh for the density of states): 15 s on 16 vCPUs (Intel Xeon)."]}}